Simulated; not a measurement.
{"formula": "C9H11N3O2", "space_group": "P-1", "property": "band gap", "method": {"name": "HSE06, without phonons or spin–orbit coupling, but for the values that name the coupling", "program": "dft", "known_error": "In our tests on crystals of molecules or rare-gas atoms, HSE06's gap was 2 to 4.6 eV narrower than our G₀W₀'s and 3.8 narrower than one measured band gap, though 0.3 above one edge of absorption."}, "notes": ["HSE06's band edges were sought on its k-mesh, at points where the ground state's bands lie at or near their edges, and where its own levels pointed to a narrower gap. So a place that symmetry doesn't fix is usually taken from those bands, and is only rough.", "Coordinates of k are in the reciprocal axes of the conventional cell."], "structure": {"cell": {"a": 4.781, "b": 9.27, "c": 10.331, "alpha": 77.85, "beta": 78.32, "gamma": 83.48}, "sites": [["C", "2i", 0.0626, 0.2966, 0.3322], ["C", "2i", 0.08, 0.7586, 0.0726], ["C", "2i", 0.0857, 0.812, 0.4196], ["C", "2i", 0.1485, 0.7494, 0.1953], ["C", "2i", 0.15, 0.2589, 0.4709], ["C", "2i", 0.1608, 0.1433, 0.9601], ["C", "2i", 0.1703, 0.5888, 0.6748], ["C", "2i", 0.2143, 0.0639, 0.7431], ["C", "2i", 0.2425, 0.6729, -0.029], ["H", "2i", -0.0034, 0.1992, 0.3053], ["H", "2i", 0.1106, 0.594, 0.9511], ["H", "2i", 0.13, 0.9187, 0.4369], ["H", "2i", 0.2059, 0.3588, 0.4971], ["H", "2i", 0.2449, 0.3354, 0.2549], ["H", "2i", 0.2846, 0.741, 0.4158], ["H", "2i", 0.323, 0.6747, 0.2282], ["H", "2i", 0.3117, 0.7468, 0.875], ["H", "2i", 0.3406, 0.1822, 0.4632], ["H", "2i", 0.4322, 0.6133, 0.0052], ["H", "2i", 0.4663, 0.9894, 0.8868], ["O", "2i", 0.2467, 0.1268, 0.0683], ["O", "2i", 0.3309, 0.9802, 0.6677], ["N", "2i", 0.0076, 0.8327, 0.2863], ["N", "2i", 0.2959, 0.0636, 0.8632], ["N", "2i", 0.3543, 0.4966, 0.6787]], "relaxed_in": "r²SCAN+rVV10", "starting_structure": "a measured one from the Crystallography Open Database"}, "values": {"band_gap_eV": 4.5, "gap_type": "indirect, but nearly direct", "valence_top_at": "zone-boundary point k = (0, 0.5, 0.5)", "conduction_bottom_at": "near k = (0.13, 0.21, 0.58)", "least_direct_gap_eV": 4.52, "least_direct_gap_at": "near k = (0.13, 0.34, −0.35)", "band_gap_with_spin_orbit_eV": 4.5}, "ground_state": {"method": "r²SCAN+rVV10", "program": "dft", "energy_above_hull_meV_per_atom": 165, "band_gap_eV": 3.62, "magnetic_order": "none"}, "notes_on_the_results": {"notes": ["At their nearest, the two edges' k-points lie 0.28 Å⁻¹ apart.", "Spin–orbit coupling doesn't change the gap in r²SCAN on this structure, and so is taken not to change HSE06's.", "The remaining notes are on the crystal's structure and ground state.", "Its volume ends 8% smaller than in the measured structure from which it began. The calculation leaves out thermal and zero-point expansion."]}, "run_times": {"this_property": ["HSE06 single point with band energies (50 atoms, 12 k-points, bands at 6 k-points): 33 s on 16 vCPUs (Intel Xeon).", "r²SCAN single point, 2 runs (50 atoms): 10 s (24 k-points) and 19 s (96 k-points) on 16 vCPUs (Intel Xeon).", "r²SCAN single point with band energies, 3 runs (50 atoms, 24 k-points): from 13 s (bands at 37 k-points) to 29 s (bands at 102 k-points) on 16 vCPUs (Intel Xeon), summing to 59 s.", "r²SCAN+SOC single point with band energies (50 atoms, 24 k-points, with a search for the band edges over many further k-points): 58 s on 16 vCPUs (Intel Xeon).", "Together these used 48 vCPU-minutes.", "Of these, the runs added for a study of the band edges with spin–orbit coupling (methods run: r²SCAN, r²SCAN+SOC) used 39 vCPU-minutes.", "A calculation may also rest on runs that weren't added for it."]}}